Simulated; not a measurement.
{"formula": "CsAuCl3", "space_group": "I4/mmm", "property": "the band gap in LAK, TASK, mTASK or HLE17, semilocal stand-ins for a hybrid", "method": {"name": "a meta-GGA made for gaps, starting from the crystal as relaxed in r²SCAN+rVV10", "program": "VASP 6.6.1", "settings": {"functional": "HLE17"}, "run_in": "HLE17", "in_general": "Each meta-GGA is self-consistent on the ground state's structure and magnetic order, without spin–orbit coupling. In our tests against measured gaps, mean errors for s–p semiconductors and wide-gap insulators were: TASK +0.1 and −0.5 eV, mTASK +0.4 and +0.5, LAK −0.2 and −2.4, HLE17 −0.3 and −1.7, and r²SCAN −0.6 and −2.5. All were low for oxides with empty d shells, and TASK averaged −0.7 in oxides and fluorides. VASP gives the levels, and our own scripts find the band edges. Any check in GPAW calls Libxc through a wrapper of our own for LAK and HLE17, and makes some of its PAW files afresh.", "caveats": ["HLE17's authors scaled its exchange and correlation empirically, partly to match semiconductors' measured band gaps, and this crystal may have been among those used."]}, "values": {"band_gap_in_HLE17_in_eV": 0.39, "excess_of_the_least_direct_gap_over_the_band_gap_in_HLE17_in_eV": 0.05}, "structure": {"cell": {"a": 7.342, "c": 10.799}, "sites": [["Cs", "4d", 0, 0.5, 0.25], ["Au", "2a", 0, 0, 0], ["Au", "2b", 0, 0, 0.5], ["Cl", "4e", 0, 0, 0.2143], ["Cl", "8h", 0.2744, 0.2744, 0]], "relaxed_in": "r²SCAN+rVV10", "starting_structure": "a measured one from the Crystallography Open Database"}, "notes_on_the_results": {"notes": ["Band gap in HLE17, by VASP, on the structure that r²SCAN+rVV10 gave: 0.39 eV, indirect, from a point near k = (0.39, 0, 0) to the zone-boundary point k = (0.5, 0, 0.5). The least direct gap is 0.44 eV, at a point near k = (0.46, 0, 0). Here k is in the reciprocal axes of the conventional cell.", "Band gap in r²SCAN+rVV10 itself, by our DFT code in the ground state: 0.55 eV, indirect, from a point near k = (0.4, 0, 0) to a point near k = (0.5, 0, 0)."]}, "run_times": {"this_calculation": ["VASP, HLE17 ground state and band-edge search (10 atoms, 75 k-points): 6.0 min on 16 vCPUs (AMD EPYC)."]}}